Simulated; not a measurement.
{"title": "C₂H₅* → H* + C₂H₄(g), at the two atoms of one dimer (Ge–C₂H₅ and Ge–H) on otherwise H-covered Ge(001)-2×1", "sort": "β-hydride elimination", "process": "epitaxy on Ge from the vapour, or its doping, pretreatment or contamination", "equation": "C₂H₅* → H* + C₂H₄(g)", "surface": "H-covered Ge(001)-2×1: rows of dimers, eight to a cell. Each dangling bond bears H, except at the reacting site. The site is the two atoms of one dimer (Ge and Ge), of which the first bears C₂H₅ and the second H. In the equation, * marks a group on the surface.", "series": [{"series": "β-hydride elimination, as the crystal changes (reaction: C₂H₅* → H* + C₂H₄(g); face: (001)-2×1; cover of the other sites: H; site: the two atoms of one dimer; other atom's group: H)", "what_changes": "the crystal", "here": "Ge, at the two atoms of one dimer (Ge–C₂H₅ and Ge–H)"}, {"series": "β-hydride elimination, as the cover of the other sites changes (reaction: C₂H₅* → H* + C₂H₄(g); crystal: Ge; face: (001)-2×1; other atom's group: H; at the two atoms of one dimer (Ge–C₂H₅ and Ge–H))", "what_changes": "the cover of the other sites", "here": "H"}, {"series": "β-hydride elimination, as the reaction changes (crystal: Ge; face: (001)-2×1; cover of the other sites: H; site: the two atoms of one dimer; other atom's group: H)", "what_changes": "the reaction", "here": "C₂H₅* → H* + C₂H₄(g), at the two atoms of one dimer (Ge–C₂H₅ and Ge–H)"}], "method": {"slab": "The slab has 7 atomic layers, and was built at the bulk's r²SCAN+rVV10 lattice constants. Its lowest two layers are held, as is the underside's ending of H. The top's reconstruction and cover were chosen, and weren't tested against others. For this record DFT relaxed all but the 64 held atoms of the slab's 166 (Ge₁₁₂C₂H₅₂), in a periodic cell of 16.00 by 16.00 Å at 90° (2.56 nm²) that is 27.5 Å high.", "dft": "Plane-wave PAW DFT in our DFT code, with a cutoff of 510 eV (around which the plane waves fade out), the single k-point (0.25, 0.25), Gaussian smearing of 0.02 eV and a dipole correction. Each gas is one molecule in a box, at the same cutoff. Structures were converged on r²SCAN+rVV10's own forces, to 0.03 eV/Å unless a doubt says otherwise, by our optimiser, in which a learned potential only chooses the next point. Each energy is then a single point with a search for lower electronic states, magnetic ones included. The values in HSE06-D3(BJ), rev-vdW-DF2, RPBE and ωB97M-V are such single points on r²SCAN+rVV10's structures, and not those methods' own minima or saddles. RPBE has no dispersion term, so can put a state that dispersion binds, as it does a large adsorbed molecule, far too high.", "search": "Paths were searched with the potential PET-MAD (PET-MAD-S 1.6, learned from r²SCAN without spin), with D3(BJ) added. From 1 choice of reacting atoms it relaxed 104 poses with the bonds half made, tried to climb from 12 of them to saddles, and drove the bonds from 10 other starts, and found 10 paths, repeats included. 3 of the lowest paths were then tried in DFT. The record gives one that runs downhill from the gas if there is one, and otherwise the lowest, preferring those without side reactions. Each saddle has a negative curvature in DFT, and was followed down on both sides. A lower path, or another reaction altogether, may exist.", "zero_point_terms": "They are harmonic, from the vibrations of 12 atoms at and around the reacting bonds, with all the others held. Each is for r²SCAN+rVV10's own states, and needn't suit a method whose value is between others.", "warnings": "The optimiser's points go through the program's interface for dynamics, which can warn of a trajectory's energy whenever the search jumps to an unrelated structure. A real change of electronic state at a given structure shows against its single point, and is then listed as a doubt."}, "known_errors": ["Too few measurements were found to check this sort of step. Against 2 barriers to ethylene's leaving from ethyl groups on Si(001), with and without Ge, with zero-point terms added and the lowest of our mechanisms for each, r²SCAN+rVV10 was off by 0.06 eV on average (3% of their mean size), and too high in 1. On the same structures the error was 0.17 eV (9%) in HSE06-D3(BJ), 0.16 eV (8%) in rev-vdW-DF2, 0.59 eV (31%) in RPBE. Both references rest on desorption peaks with an assumed prefactor, and are uncertain by about 15%.", "In 94 random steps of this kind, a second search with two to four times the tries found a path more than 0.1 eV lower, or one with no barrier, in 6, where barriers averaged 1.0 eV. Six slower ones hadn't ended, and neither search can find a mechanism that wasn't among its routes.", "On our structures, mostly of non-metals, VASP's single points repeated 133 of r²SCAN+rVV10's barriers to 0.008 eV on average (1% of their mean size), and 159 reaction energies to 0.012 eV (1%). A finer k-mesh moved such values by under 0.01 eV on average (under 1%), and by 0.17 eV at most.", "Energies are electronic ones, extrapolated to no smearing, with no zero-point, thermal or entropy terms and no spin–orbit coupling. They hold for this slab and coverage, and the slab's size wasn't varied for this case."], "doubts": ["Some of these results are doubtful; see the notes after them."], "reacting_bonds": {"site_and_mechanism": "the group's β H atom goes to the Ge atom that bore the alkyl", "bonds_to_form": ["H163–Ge11"], "bonds_to_break": ["C161–H163", "Ge11–C160"], "bonds_free_to_break_or_stay": ["Ge11–C161"]}, "outcome": "One saddle was found on the path.", "values": [{"quantity": "barrier, with further reactions", "definition": "The energy of the saddle less that of the surface before the step. It isn't that of the equation as written, since other bonds have changed too (in the saddle, Ge23–H163 formed).", "eV": {"r²SCAN+rVV10": 3.44, "HSE06-D3(BJ)": 3.49, "rev-vdW-DF2": 3.04, "RPBE": 3.16, "ωB97M-V": 3.73}, "agreement": "The slab's 4 methods with dispersion span 0.69 eV, or 20% of r²SCAN+rVV10's value.", "zero_point_term_to_add_eV": {"r²SCAN+rVV10": -0.23}}, {"quantity": "reverse barrier, with further reactions", "definition": "The energy of the saddle less that of the path's end. It isn't that of the equation as written, since other bonds have changed too (in the saddle, Ge23–H163 formed).", "eV": {"r²SCAN+rVV10": 0.86, "HSE06-D3(BJ)": 0.86, "rev-vdW-DF2": 0.82, "RPBE": 1.05, "ωB97M-V": 1.13}, "agreement": "The slab's 4 methods with dispersion span 0.31 eV, or 36% of r²SCAN+rVV10's value.", "zero_point_term_to_add_eV": {"r²SCAN+rVV10": -0.03}}, {"quantity": "reaction energy", "definition": "The energy of the products apart less that of the surface before the step. It's negative where the step releases energy. The surface after was relaxed from this path's end, and may not be in its lowest form.", "eV": {"r²SCAN+rVV10": 2.74, "HSE06-D3(BJ)": 2.86, "rev-vdW-DF2": 2.37, "RPBE": 1.94, "ωB97M-V": 2.8}, "agreement": "The slab's 4 methods with dispersion agree on the sign, and span 0.49 eV, or 18% of r²SCAN+rVV10's value. RPBE, without dispersion, has the same sign as r²SCAN+rVV10.", "zero_point_term_to_add_eV": {"r²SCAN+rVV10": -0.22}}, {"quantity": "reaction energy to the lowest product found", "definition": "The same equation's energy, to the lowest product of a separate search over sites and conformers, which a learned potential proposed and DFT relaxed. No path to that product was calculated. This case's series take this value. Its route or site, before it relaxed: the group's β H atom goes to the Ge atom that bore the alkyl. In it Ge11 is bonded to H163, Ge23, Ge27 and Ge12; H163 is bonded to Ge11.", "eV": {"r²SCAN+rVV10": 1.59, "HSE06-D3(BJ)": 1.69, "rev-vdW-DF2": 1.44, "RPBE": 0.98, "ωB97M-V": 1.54}, "agreement": "The slab's 4 methods with dispersion agree on the sign, and span 0.25 eV, or 16% of r²SCAN+rVV10's value. RPBE, without dispersion, has the same sign as r²SCAN+rVV10."}, {"quantity": "reaction energy before anything leaves", "definition": "The energy of the path's end less that of the surface before the step.", "eV": {"r²SCAN+rVV10": 2.57, "HSE06-D3(BJ)": 2.63, "rev-vdW-DF2": 2.22, "RPBE": 2.11, "ωB97M-V": 2.6}, "agreement": "The slab's 4 methods with dispersion agree on the sign, and span 0.41 eV, or 16% of r²SCAN+rVV10's value. RPBE, without dispersion, has the same sign as r²SCAN+rVV10.", "zero_point_term_to_add_eV": {"r²SCAN+rVV10": -0.19}}, {"quantity": "desorption energy of what leaves", "definition": "The energy of the products apart less that of the path's end. It includes the surface's relaxation afterwards, and no barrier to it was searched for.", "eV": {"r²SCAN+rVV10": 0.16, "HSE06-D3(BJ)": 0.23, "rev-vdW-DF2": 0.15, "RPBE": -0.17, "ωB97M-V": 0.2}, "agreement": "The slab's 4 methods with dispersion agree on the sign, and span 0.08 eV, or 50% of r²SCAN+rVV10's value. RPBE, without dispersion, has the opposite sign to r²SCAN+rVV10.", "zero_point_term_to_add_eV": {"r²SCAN+rVV10": -0.03}}], "notes": ["Where two minima follow each other on the path, the saddle between them wasn't located. They can differ in conformation or in bonding.", "No rate is given, since the barrier or the vibrations that were calculated don't support one."], "states": {"about": "All of these are r²SCAN+rVV10's, unless a key names another method. An atom's number is its place in the cell, and a bonded neighbour is any atom within about 1.3 times the sum of the covalent radii, which at a saddle can be a mere contact. Energies count from the surface before the step, with any arriving gas far away. An imaginary wavenumber is from DFT's curvature along a direction that the optimiser's model gave, so its size is a lower limit. Stiff vibrations are the harmonic ones above 1300 cm⁻¹, of the atoms around the reacting bonds alone. Bader's charges are left out where their basins were doubtful, and on a slab with covalent bonds between like atoms, where their signs can mislead. Löwdin's are on another scale, and are too positive by the electrons that their orbitals miss, as their mean shows. A slab's gap and edges are those of the whole thin slab at its k-points, surface states and underside included, so they aren't the material's own. Those points omit Γ, so they can overstate even the slab's gap, and serve only to compare states. Where a molecule has no bound empty level, its LUMO is a state of its box. The dipole is the whole cell's, and is positive where its positive end is on top.", "in_order": [{"state": "the surface before the step", "is": "a minimum", "energy_eV": 0.0, "lengths_Å": {"H163–Ge11": 3.07, "C161–H163": 1.09, "Ge11–C160": 1.97, "Ge11–C161": 2.9}, "bonded_neighbours_Å": {"Ge11": "C160 1.97, Ge27 2.45, Ge23 2.45, Ge12 2.49", "C160": "H165 1.09, H166 1.09, C161 1.52, Ge11 1.97", "C161": "H162 1.09, H164 1.09, H163 1.09, C160 1.52", "H163": "C161 1.09"}, "loewdin_charges_e": {"Ge11": 0.28, "C160": -0.46, "C161": -0.43, "H163": 0.18, "mean of all atoms": 0.03}, "gap_eV": {"r²SCAN+rVV10": 1.78, "HSE06-D3(BJ)": 2.17}, "band_edges_from_the_vacuum_eV": {"r²SCAN+rVV10": {"highest_filled": -5.02, "lowest_empty": -3.24}, "HSE06-D3(BJ)": {"highest_filled": -5.19, "lowest_empty": -3.02}}, "dipole_e_Å": 0.34}, {"state": "the path's start", "is": "a minimum", "energy_eV": 0.0, "lengths_Å": {"H163–Ge11": 3.07, "C161–H163": 1.09, "Ge11–C160": 1.97, "Ge11–C161": 2.9}}, {"state": "intermediate 1", "is": "a minimum", "energy_eV": 0.0, "lengths_Å": {"H163–Ge11": 3.08, "C161–H163": 1.09, "Ge11–C160": 1.97, "Ge11–C161": 2.9}}, {"state": "the saddle", "is": "a saddle", "energy_eV": 3.44, "lengths_Å": {"H163–Ge11": 2.17, "C161–H163": 1.72, "Ge11–C160": 2.87, "Ge11–C161": 3.3}, "angles_deg": {"C161–H163–Ge11": 116, "C160–Ge11–H163": 52, "C161–Ge11–H163": 28}, "imaginary_wavenumber_per_cm": 908, "stiff_vibrations_per_cm": [1348, 1456, 1588, 2018, 3122, 3136, 3209, 3235], "bonded_neighbours_Å": {"Ge11": "Ge27 2.52, Ge12 2.55, Ge23 2.83", "C160": "H165 1.08, H166 1.08, C161 1.36", "C161": "H162 1.08, H164 1.08, C160 1.36", "H163": "Ge23 1.69"}, "loewdin_charges_e": {"Ge11": 0.03, "C160": -0.26, "C161": -0.32, "H163": 0.1, "mean of all atoms": 0.03}, "gap_eV": {"r²SCAN+rVV10": 1.34, "HSE06-D3(BJ)": 1.73}, "dipole_e_Å": 0.3, "other_bonds_since_the_reactants": "Ge23–H163 formed"}, {"state": "the path's end", "is": "a minimum", "energy_eV": 2.57, "lengths_Å": {"H163–Ge11": 1.73, "C161–H163": 3.54, "Ge11–C160": 3.57, "Ge11–C161": 4.17}, "bonded_neighbours_Å": {"Ge11": "H163 1.73, Ge27 2.51, Ge12 2.56", "C160": "H165 1.08, H166 1.08, C161 1.33", "C161": "H164 1.08, H162 1.08, C160 1.33", "H163": "Ge23 1.67, Ge11 1.73"}, "loewdin_charges_e": {"Ge11": 0.05, "C160": -0.28, "C161": -0.29, "H163": -0.04, "mean of all atoms": 0.03}, "gap_eV": {"r²SCAN+rVV10": 1.6, "HSE06-D3(BJ)": 2.01}, "dipole_e_Å": 0.15, "other_bonds_since_the_reactants": "Ge23–H163 formed, and Ge11–Ge23 parted"}, {"state": "the surface after the step", "is": "a minimum", "lengths_Å": {"H163–Ge11": 1.74}, "stiff_vibrations_per_cm": [1607, 2025], "bonded_neighbours_Å": {"Ge11": "H163 1.74, Ge27 2.51, Ge12 2.56", "H163": "Ge23 1.66, Ge11 1.74"}, "loewdin_charges_e": {"Ge11": 0.04, "H163": -0.04, "mean of all atoms": 0.03}, "gap_eV": {"r²SCAN+rVV10": 1.61, "HSE06-D3(BJ)": 2.02}, "band_edges_from_the_vacuum_eV": {"r²SCAN+rVV10": {"highest_filled": -5.16, "lowest_empty": -3.55}, "HSE06-D3(BJ)": {"highest_filled": -5.33, "lowest_empty": -3.32}}, "dipole_e_Å": 0.12, "other_bonds_since_the_reactants": "Ge23–H163 formed, and Ge11–Ge23 parted"}, {"state": "the leaving gas", "is": "a molecule of C₂H₄", "stiff_vibrations_per_cm": [1386, 1472, 1683, 3120, 3137, 3195, 3226], "bonded_neighbours_Å": {"C160": "H165 1.08, H166 1.08, C161 1.32", "C161": "H164 1.08, H162 1.08, C160 1.32"}, "loewdin_charges_e": {"C160": -0.29, "C161": -0.29, "mean of all atoms": 0.04}, "homo_lumo_gap_eV": {"r²SCAN+rVV10": 6.24, "HSE06-D3(BJ)": 7.1}}]}, "structures": {"about": "Positions in Å of the reacting groups and the atoms that hold them, with the vacuum along +z. The slab is periodic in its plane, so two bonded atoms may be printed a cell apart. The minima and saddles are r²SCAN+rVV10's.", "the path's start": "Ge11 8.79 8.00 15.36; Ge12 11.28 8.00 15.32; Ge23 8.12 6.02 14.08; Ge27 8.13 9.99 14.08; C160 8.09 8.01 17.21; C161 6.57 8.02 17.23; H162 6.18 8.03 18.25; H163 6.17 8.89 16.71; H164 6.16 7.13 16.73; H165 8.50 7.13 17.71; H166 8.50 8.90 17.70", "the saddle": "Ge11 8.79 8.09 15.77; Ge12 11.31 8.07 15.36; Ge23 8.01 5.90 14.17; Ge27 8.19 9.88 14.11; C160 6.75 7.35 17.65; C161 6.27 6.30 16.93; H162 5.38 6.40 16.34; H163 7.31 6.52 15.57; H164 6.62 5.29 17.13; H165 7.52 7.23 18.39; H166 6.30 8.34 17.57", "the path's end": "Ge11 8.77 8.32 15.96; Ge12 11.24 8.04 15.38; Ge23 8.08 5.83 13.98; Ge27 8.17 9.92 14.11; C160 6.35 7.15 18.32; C161 5.87 6.00 17.87; H162 5.05 5.97 17.16; H163 8.01 6.96 15.21; H164 6.26 5.05 18.19; H165 7.17 7.19 19.03; H166 5.95 8.11 18.00"}, "notes_on_the_results": {"doubts": ["By the saddle, Ge23–H163 formed too. The equation doesn't show that, and the energies include it.", "By the path's end, Ge11–Ge23 parted too. The equation doesn't show that, and the energies include it.", "Another proposed path, which might be lower, came to nothing in DFT. It reacted in another way first."]}, "run_times": ["relaxations with the learned potential PET-MAD and D3(BJ) (166 atoms): 45 s on 8 vCPUs (Intel Xeon).", "search for the step's paths with the learned potential PET-MAD and D3(BJ) (166 atoms): 3,107 s on 16 vCPUs (Intel Xeon).", "r²SCAN+rVV10 relaxation in our DFT code, with the learned potential PET-MAD choosing the steps, 3 runs (160 to 166 atoms): 186 to 232 s each on 16 vCPUs (AMD EPYC, Intel Xeon).", "r²SCAN+rVV10 single point in our DFT code, with a search for lower electronic states, 7 runs (160 to 166 atoms): 319 to 951 s each on 16 vCPUs (AMD EPYC, Intel Xeon).", "r²SCAN+rVV10 search for saddles and their ends in our DFT code, with the learned potential PET-MAD choosing the steps (166 atoms): 26,315 s on 16 vCPUs (AMD EPYC).", "search for the lowest product with the learned potential PET-MAD and D3(BJ) (166 atoms): 248 s on 16 vCPUs (AMD EPYC).", "r²SCAN+rVV10 relaxation of a molecule in our DFT code, with the learned potential PET-MAD choosing the steps (6 atoms): 25 s on 8 vCPUs (AMD EPYC).", "r²SCAN+rVV10 single point of a molecule in our DFT code, with a search for lower electronic states (6 atoms): 30 s on 8 vCPUs (AMD EPYC 9755).", "rev-vdW-DF2 single point in our DFT code, with a search for lower electronic states, 2 runs (160 to 166 atoms): 199 to 236 s each on 16 vCPUs (AMD EPYC, Intel Xeon).", "RPBE single point in our DFT code, with a search for lower electronic states, 2 runs (160 to 166 atoms): 267 to 501 s each on 16 vCPUs (AMD EPYC, Intel Xeon).", "HSE06-D3(BJ) single point in our DFT code, with a search for lower electronic states, 2 runs (160 to 166 atoms): 42 to 47 s each on one H100.", "ωB97M-V single point in our DFT code, with a search for lower electronic states, 2 runs (160 to 166 atoms): 124 to 137 s each on one H100.", "rev-vdW-DF2 single point of a molecule in our DFT code, with a search for lower electronic states (6 atoms): 14 s on 8 vCPUs (AMD EPYC).", "RPBE single point of a molecule in our DFT code, with a search for lower electronic states (6 atoms): 8 s on 8 vCPUs (AMD EPYC 9755).", "HSE06-D3(BJ) single point of a molecule in our DFT code, with a search for lower electronic states (6 atoms): 15 s on 8 vCPUs (AMD EPYC).", "ωB97M-V single point of a molecule in our DFT code, with a search for lower electronic states (6 atoms): 62 s on 8 vCPUs (AMD EPYC 9755).", "rev-vdW-DF2 single points on 3 structures in our DFT code, with a search for lower electronic states (166 atoms): 1,198 s on 16 vCPUs (AMD EPYC 9755).", "RPBE single points on 3 structures in our DFT code, with a search for lower electronic states (166 atoms): 915 s on 16 vCPUs (Intel Xeon).", "HSE06-D3(BJ) single points on 3 structures in our DFT code, with a search for lower electronic states (166 atoms): 124 s on one H100.", "ωB97M-V single points on 3 structures in our DFT code, with a search for lower electronic states (166 atoms): 398 s on one H100.", "r²SCAN+rVV10 force constants by finite differences in our DFT code, 4 runs (160 to 166 atoms): 865 to 5,314 s each on 16 vCPUs (AMD EPYC, Intel Xeon 6975P-C, Intel Xeon Platinum 8488C).", "r²SCAN+rVV10 force constants by finite differences in our DFT code (6 atoms): 152 s on 8 vCPUs (AMD EPYC 9755)."]}